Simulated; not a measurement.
{"formula": "CdNiF4", "space_group": "Cmmm", "property": "band gap", "method": {"name": "HSE06, without phonons or spin–orbit coupling", "program": "dft", "known_error": "In our tests on 44 magnetic insulators of 3d metals, HSE06 missed the measured gap, mostly an edge of absorption, by 0.7 eV on average, and was usually too wide."}, "notes": ["Whether the gap is direct is judged in the zone of the magnetic cell, which is twice as large as the crystal's primitive cell and folds its bands.", "Excitations within a partly filled d shell can absorb light far below this gap.", "The remaining notes are on the crystal's structure and ground state.", "r²SCAN+U can choose the wrong magnetic order, or give one to a crystal that really has none."], "structure": {"cell": {"a": 6.95, "b": 6.978, "c": 3.252}, "sites": [["Cd", "2a", 0, 0, 0], ["Ni", "2c", 0.5, 0, 0.5], ["F", "4h", 0.2153, 0, 0.5], ["F", "4i", 0, 0.3195, 0]], "relaxed_in": "r²SCAN+U (U = 2.4 eV on Ni)", "starting_structure": "a calculated one from the Alexandria database"}, "values": {"band_gap_eV": 4.8, "gap_type": "direct", "least_direct_gap_eV": 4.8, "sizes_of_the_largest_moments_within_atomic_spheres_μB": {"Ni": 1.76}}, "ground_state": {"method": "r²SCAN+U", "program": "dft", "energy_above_hull_meV_per_atom": 49, "band_gap_eV": 3.64, "magnetic_order": "antiferromagnetic"}, "run_times": {"this_property": ["HSE06 single point with band energies (12 atoms, 36 k-points, bands at 4 k-points, spin-polarised): 27 s on 16 vCPUs (Intel Xeon)."]}}